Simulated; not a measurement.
{"formula": "Cs2NaBi", "space_group": "Cmcm", "property": "spin–orbit splittings at the band edges", "method": {"name": "r²SCAN with spin–orbit coupling", "program": "dft", "known_error": "In our tests on 11 semiconductors with no atom heavier than tellurium, r²SCAN's split-off energies were typically 5% under the measured ones (in Carrier and Wei, arXiv:cond-mat/0403409), while its gaps are usually too narrow, and its spin splittings have had only one test against measurement (Sakano et al., arXiv:1205.3005)."}, "notes": ["The bands, and so the gap, were made self-consistent with spin–orbit coupling, with no atom moved.", "The crystal has an inversion, which with time reversal keeps every level twofold, so no band's spins are split.", "Coordinates of k are in the reciprocal axes of the conventional cell.", "The remaining notes are on the crystal's structure and ground state.", "The ground state's two gaps alone don't show whether spin–orbit coupling has inverted the bands.", "Without spin–orbit coupling, the gap in r²SCAN+rVV10 of a compound of Pb, Bi or Po can be far wider than the real one, as it is in PbTe and Bi₂Te₃.", "With spin–orbit coupling a gap in r²SCAN+rVV10 is usually too narrow, unless the bands are inverted, so it needn't be nearer the real one than the gap without."], "caution": "Some of these results are doubtful; see the notes after them.", "structure": {"cell": {"a": 11.753, "b": 9.691, "c": 6.888}, "sites": [["Cs", "8g", 0.1682, 0.3694, 0.25], ["Na", "4a", 0, 0, 0], ["Bi", "4c", 0, 0.7377, 0.25]], "relaxed_in": "r²SCAN+rVV10", "starting_structure": "a calculated one from the Alexandria database"}, "values": {"r²SCAN_gap_without_the_coupling_eV": 0.59, "r²SCAN_gap_with_the_coupling_eV": 0.28, "valence_top_at": "near k = (0.83, 0, 0)", "conduction_bottom_at": "Γ", "valence_spin_splitting_meV": 0, "valence_spin_splitting_coefficient_α_eV_Å": 0, "conduction_spin_splitting_meV": 0, "conduction_spin_splitting_coefficient_α_eV_Å": 0}, "ground_state": {"method": "r²SCAN+rVV10", "program": "dft", "energy_above_hull_meV_per_atom": 14, "magnetic_order": "none"}, "notes_on_the_results": {"notes": ["In so narrow a gap the coupling may have inverted the bands, which this calculation doesn't check.", "Without the coupling, neither edge is a threefold level that lies clear of the other bands, so no split-off energy is given.", "The remaining notes are on the crystal's structure and ground state.", "The crystal lies 14 meV per atom above another structure of this formula, one from OQMD in space group P6_3/mmc."]}, "run_times": {"this_property": ["r²SCAN single point, 2 runs (8 atoms): 11 s (24 k-points) and 16 s (96 k-points) on 4 vCPUs (Intel Xeon).", "r²SCAN single point with band energies (8 atoms, 72 k-points, bands at 71 k-points): 10 s on 16 vCPUs (Intel Xeon).", "r²SCAN single point with band energies, 2 runs (8 atoms, 72 k-points, bands at 15 k-points): 18 to 23 s each on 4 vCPUs (Intel Xeon).", "r²SCAN+SOC single point with band energies (8 atoms, 36 k-points, with a search for the band edges over many further k-points): 11 s on 16 vCPUs (Intel Xeon).", "Together these used 10 vCPU-minutes."]}}